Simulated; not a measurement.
{"property": "adsorption energy", "adsorbate": "Hhfac", "adsorbate_name": "hexafluoroacetylacetone (enol)", "adsorbate_formula": "C5H2F6O2", "surface": "bare β-Ga₂O₃(010)", "series": ["Adsorption of Hhfac on bare oxides, changing the oxide", "Adsorption of Hhfac on β-Ga₂O₃(010), changing how the surface is ended"], "definition": "The energy of the slab with one adsorbate, less those of the relaxed clean slab and the free adsorbate, so that a negative one means binding. It has no zero-point, thermal or spin–orbit term.", "method": "Plane-wave PAW DFT, with a dipole correction and Gaussian smearing of 0.01 eV, extrapolated to none. r²SCAN+rVV10 relaxed the slabs at a cutoff of 570 eV with the Γ point. rev-vdW-DF2, RPBE-D3, HSE06-D3 and ωB97M-V are self-consistent single points on those structures, at 510 eV (570 for ωB97M-V). D3 is the dftd3 library's, with zero damping for RPBE and Becke–Johnson damping for HSE06. The free adsorbate is in a box, at Γ, relaxed from a conformer that the learned potential OrbMol chose. The DFT code's cutoffs are the middle of a smooth edge, and its single points have its search for lower electronic states. The slab's runs have no spin, and that with the adsorbate was tested for a magnetic state.", "slab": "The slab was cut from the bulk crystal, with 6 planes, of which the lowest 2 are held. Its back is bare and relaxed. Its cell has 48 Ga and 72 O, and one adsorbate on one side, which is 0.73 per nm².", "search": "The learned potential PET-MAD with D3 and another learned potential proposed poses from 240 starts and 48 further moves. DFT took a few steps in 12 trials, and went on to relax 3. The search was for the whole molecule, and didn't look for its reactions, whose products may lie much lower. Starts were put in contact, so a barrier may lie between the gas and a structure here.", "known_errors": "Against 25 measured energies of small molecules on bare MgO, TiO₂ and ZnO, r²SCAN+rVV10 passed our check. It missed them by 0.12 eV on average (20% of their mean), always binding too strongly, and changes between like cases by 0.08 eV (23%). The other methods' errors in the energies were 9% in rev-vdW-DF2, 17% in RPBE-D3, 24% in HSE06-D3 and 19% in ωB97M-V. None of those adsorbates had F, so this case counts as unchecked. In 76 adsorptions of molecules on silicon and, less often, its oxide and nitride, mostly weak ones, the mean differences from our values corrected to CCSD(T) were 8% (0.05 eV) for r²SCAN+rVV10, 10% for rev-vdW-DF2, 12% for ωB97M-V, 15% for RPBE-D3 and 17% for HSE06-D3. In 70 random cases, two searches that were at least as thorough as this one differed by over 0.05 eV in five (by up to 1.2 eV, or about 50%), and in a sixth only one of them found a minimum with the molecule whole. So a lower structure is missed in a few per cent or more. In 25 cases, 1.3 to 2 times the area moved the energy by 0.02 eV on average (1%), and 0.19 at most. In 27 cases on nine crystalline faces, a slab half as thick again moved it by 0.01 eV on average (1%) and 0.08 at most, but on rutile TiO₂(110) the thickness moved it by up to 0.3 eV (12%).", "notes": ["The energies here count from a higher, metastable form."], "adsorption_energy_eV": {"r²SCAN+rVV10": -2.53, "rev-vdW-DF2": -1.97, "RPBE-D3": -1.41, "HSE06-D3": -2.45, "ωB97M-V": -2.66}, "agreement": "The 5 functionals agree on the sign. They span 1.25 eV, or 49% of r²SCAN+rVV10's value.", "lower_product_from_another_start": {"about": "So in r²SCAN+rVV10 the whole adsorbate is at best metastable. The barrier to this wasn't calculated and may be high, and other products may lie lower.", "binding": "It is split into C5HF6O2 (bonded to the surface's Ga and O) and H (bonded to the surface's O). Within the adsorbate 1 O–H bond opened.", "energy_from_the_same_zero_eV": {"r²SCAN+rVV10": -3.26, "rev-vdW-DF2": -2.57, "RPBE-D3": -2.15, "HSE06-D3": -3.16, "ωB97M-V": -3.41}}, "in_r²SCAN+rVV10": {"geometry": {"about": "A bond here is a distance within 0.4 Å of the sum of two covalent radii, or 0.3 Å with H.", "binding": "1 of its C is bonded to 1 O of the surface; 2 of its O are each bonded to 1 Ga of the surface. Within the slab 2 Ga–O bonds opened and 2 Ga–O bonds formed.", "bonds_to_the_surface": {"adsorbate C (which had bonds to 2 C and 1 O) to surface O (which had bonds to 3 Ga)": {"ang": [1.38], "bond_index_ICOBI": [0.99]}, "adsorbate O (which had bonds to 1 C) to surface Ga (which had bonds to 3 O)": {"ang": [1.85], "bond_index_ICOBI": [0.61]}, "adsorbate O (which had bonds to 1 C and 1 H) to surface Ga (which had bonds to 3 O)": {"ang": [2.02], "bond_index_ICOBI": [0.4]}}, "height_of_its_lowest_O_over_the_outermost_O_ang": 1.56, "its_most_changed_bonds_free_and_adsorbed_ang": {"C–O": [[1.233, 1.425], [1.307, 1.375]], "C–C": [[1.428, 1.512], [1.363, 1.326], [1.518, 1.497], [1.541, 1.546]], "C–F": [[1.338, 1.406], [1.338, 1.324], [1.337, 1.325], [1.345, 1.334]]}, "largest_move_in_the_slab_but_for_H_ang": {"Ga": 1.37}, "shortest_distance_to_its_periodic_images_ang": 5.74}, "parts_of_the_energy_eV": {"straining_the_slab": 3.22, "straining_the_adsorbate": 2.54, "between_its_periodic_images_without_the_slab": 0.0, "joining_the_two_in_those_shapes": -8.29}, "rVV10's_term_within_the_whole_eV": -0.57, "bader_charges_e": {"net_on_the_adsorbate's_atoms": -0.14, "at_its_closest_bonds_before_and_after": {"adsorbate C (which had bonds to 2 C and 1 O)": [1.0, 1.15], "surface O (which had bonds to 3 Ga)": [-1.25, -1.22], "adsorbate O (which had bonds to 1 C)": [-1.15, -1.17], "adsorbate O (which had bonds to 1 C and 1 H)": [-1.16, -1.22]}}, "dipole_of_the_free_adsorbate_debye": 0.79, "shift_of_the_vacuum_level_on_adsorption_eV": -0.2, "other_relaxed_structures": [{"binding": "1 of its C is bonded to 1 O of the surface; 2 of its O are each bonded to 1 Ga of the surface; 1 of its F is bonded to 1 Ga of the surface. Within the slab 1 Ga–O bond opened.", "closest_bonds": ["adsorbate C (which had bonds to 2 C and 1 O) to surface O (which had bonds to 2 Ga), 1.41 Å", "adsorbate O (which had bonds to 1 C and 1 H) to surface Ga (which had bonds to 3 O), 1.95 Å"], "energy_from_the_same_zero_eV": -2.21}], "structure": {"about": "In Å, from the slab's nearest atom, with z along the outward normal.", "cell_ang": [[11.595, 0.0, 0.0], [-2.913, 11.854, 0.0], [0.0, 0.0, 29.0]], "adsorbate": ["O 0.63 -1.83 1.20", "C 0.05 -0.53 1.27", "C -1.32 -0.65 1.91", "C -2.03 -1.77 1.81", "O -1.50 -2.91 1.26", "C -3.43 -1.92 2.31", "F -3.89 -0.81 2.86", "F -3.56 -2.93 3.16", "F -4.31 -2.23 1.26", "C 0.97 0.35 2.14", "F 0.47 1.60 2.18", "F 1.06 -0.10 3.40", "F 2.20 0.42 1.63", "H -1.75 0.23 2.36", "H -0.46 -2.66 1.25"], "nearest_atoms_of_the_slab": ["O 0.00 0.00 0.00", "Ga 1.70 -2.22 -0.26", "Ga -1.81 -3.78 -0.54", "Ga -4.50 -1.04 -0.65", "O -0.26 -4.77 -0.48", "O -2.87 -0.46 -0.48", "O 3.38 -1.55 -0.22", "Ga -0.22 1.70 -0.70", "O -3.37 -4.56 -0.44", "O -6.02 -0.16 -0.33", "O -4.67 -2.39 -1.89", "O 0.98 -2.48 -1.93", "O 2.36 -4.04 -0.39", "O -1.68 -2.55 -1.94", "O -0.38 3.44 -0.37", "O -6.15 -4.63 -0.48", "Ga -4.52 -4.36 -1.84", "O 2.53 3.62 -0.38", "Ga -1.93 -0.63 -2.05"]}}, "orbital_levels_from_the_vacuum_eV": {"about": "A thin slab's edges differ from a thick crystal's, and may be those of either face. An empty level within 1.2 eV of the vacuum is left out.", "r²SCAN+rVV10": {"clean_slab_over_the_whole_zone": {"highest_filled": -6.41, "lowest_empty": -4.49}, "free_adsorbate": {"highest_filled": -7.6, "lowest_empty": -3.84}, "with_the_adsorbate_on_the_mesh": {"highest_filled": -6.13, "lowest_empty": -4.22, "shares_of_those_on_the_adsorbate": [0.0, 0.02]}}, "HSE06": {"clean_slab_over_the_whole_zone": {"highest_filled": -7.19, "lowest_empty": -4.08}, "free_adsorbate": {"highest_filled": -8.16, "lowest_empty": -3.49}, "with_the_adsorbate_on_the_mesh": {"highest_filled": -6.94, "lowest_empty": -3.85, "shares_of_those_on_the_adsorbate": [0.0, 0.02]}}}, "runs_below": "They are those on the slab with its adsorbate, and any that ran out of memory. The references' had like inputs, and are left out with their warnings. The first steps were stopped after six on purpose, which the DFT code can call a failure.", "run_times": ["relaxations with a learned potential, and not DFT (135 atoms): 50 s on one shared H100.", "search for poses with the learned potential PET-MAD-S 1.6.0 and D3 (135 atoms): 1,137 s on 16 vCPUs (Intel Xeon).", "r²SCAN+rVV10 first steps from several poses in the DFT code, 4 runs (135 atoms): 313 to 1,120 s each on 8 vCPUs (Intel Xeon).", "r²SCAN+rVV10 relaxation, 3 runs (135 atoms): 182 to 227 s each on 8 vCPUs (Intel Xeon).", "r²SCAN+rVV10 single point, 3 runs (135 atoms): 152 to 347 s each on 8 vCPUs (AMD EPYC).", "rev-vdW-DF2 and RPBE single points, 2 runs (135 atoms): 48 to 52 s each on 8 vCPUs (AMD EPYC).", "HSE06 single point, 2 runs (135 atoms): 411 to 444 s each on 8 vCPUs (AMD EPYC).", "run in the DFT code that needed more memory, 2 runs: 767 to 800 s each on 8 vCPUs (AMD EPYC).", "ωB97M-V single point, 2 runs (135 atoms): 847 to 953 s each on 16 vCPUs (AMD EPYC, Intel Xeon)."]}